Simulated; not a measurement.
{"formula": "Li3Ni3MnO8", "space_group": "P-1", "property": "relaxed structure and formation energy", "method": {"name": "r²SCAN+U (U = 2.4 eV on Ni and 1.7 eV on Mn)", "program": "dft", "known_error": "On oxides and halides with a U in our tests, it missed measured formation enthalpies by 0.03 eV per atom and volumes by 1% on average. Its competing phases and elements may have used any of our builds. Put on one zero, their energies agreed within 0.13 meV per atom in nine of ten, but about one magnetic run in fifty ended in another state."}, "notes": ["A learned potential took the relaxation's first steps, and DFT finished it. No distortion of lower symmetry was looked for, except any that an order of spins or orbitals brings, so the crystal may be unstable against one.", "The hull is built from a list of measured and predicted phases of these elements, in the same method. Most of those were relaxed by a learned potential and then loosely by DFT, which in a few left the potential's cell as it was.", "The energies of the metals with a U, and of O₂, F₂ and Cl₂, each have a shift that is fitted to measured formation enthalpies.", "A label such as Li1 counts that element's sites, in the structure's order.", "The formation energy is relative to bcc Li, Ni's fitted energy, Mn's fitted energy and O₂'s fitted energy.", "Its gap is called direct or indirect in the zone of the magnetic cell, which is twice as large as the crystal's primitive cell and folds its bands.", "In our tests on oxides, the gap in r²SCAN with a U missed measured ones by 0.5 eV on average, and was about as often too wide as too narrow.", "r²SCAN+U can choose the wrong magnetic order, or give one to a crystal that really has none.", "With a U, an order of the d orbitals can distort a crystal far more than it really does."], "caution": "Some of these results are doubtful; see the notes after them.", "structure": {"cell": {"a": 5.647, "b": 5.733, "c": 5.772, "alpha": 60.56, "beta": 60.8, "gamma": 89.98}, "sites": [["Li", "1a", 0, 0, 0], ["Li", "1b", 0, 0, 0.5], ["Li", "1d", 0.5, 0, 0], ["Ni", "1c", 0, 0.5, 0], ["Ni", "1e", 0.5, 0.5, 0], ["Ni", "1g", 0, 0.5, 0.5], ["Mn", "1h", 0.5, 0.5, 0.5], ["O", "2i", 0.2081, 0.7048, 0.0534], ["O", "2i", 0.2472, 0.2821, 0.4951], ["O", "2i", 0.2512, 0.7271, 0.4867], ["O", "2i", 0.2555, 0.2835, 0.9598]], "relaxed_in": "r²SCAN+U (U = 2.4 eV on Ni and 1.7 eV on Mn)", "before_relaxation": {"source": "a calculated one from the Materials Project", "space_group": "C2/m", "cell": {"a": 10.188, "b": 5.721, "c": 5.861, "beta": 124.51}, "sites": [["Li", "2a", 0, 0, 0], ["Li", "4e", 0.25, 0.25, 0], ["Ni", "2c", 0, 0, 0.5], ["Ni", "4f", 0.25, 0.25, 0.5], ["Mn", "2d", 0, 0.5, 0.5], ["O", "4i", 0.2239, 0, 0.7054], ["O", "4i", 0.2684, 0, 0.2774], ["O", "8j", 0.0007, 0.2429, 0.7195]]}}, "values": {"formation_energy_eV_per_atom": -1.592, "energy_above_hull_meV_per_atom": 28, "band_gap_eV": 0.65, "gap_is_direct": false, "least_direct_gap_eV": 0.78, "density_g_per_cm3": 4.68, "volume_Å3_per_atom": 8.99, "magnetic_order": "antiferromagnetic", "kind_of_order_is_decided_in_this_method": true, "net_moment_μB_per_formula_unit": 0.0, "dimensions_of_bonding": 3, "is_polar": false, "nearest_neighbours_Å": {"Ni–O": 1.86, "Mn–O": 1.92, "Li–O": 2.02}, "neighbours": {"Li1": "6 O (2 at 2.02, 2 at 2.04 and 2 at 2.11 Å) [LiO₆ octahedron, angles 79 to 101°]", "Li2": "6 O (4 at 2.12 and 2 at 2.25 Å) [LiO₆ octahedron, angles 82 to 98°]", "Li3": "6 O (2 at 2.04, 2 at 2.13 and 2 at 2.16 Å) [LiO₆ octahedron, angles 80 to 100°]", "Ni1": "6 O (2 at 1.89, 2 at 1.91 and 2 at 2.14 Å) [NiO₆ octahedron, uneven bonds, angles 80 to 100°]", "Ni2": "6 O (2 at 2.01, 2 at 2.02 and 2 at 2.07 Å) [NiO₆ octahedron, angles 80 to 100°]", "Ni3": "6 O (2 at 1.86 and 4 at 1.87 Å) [NiO₆ octahedron, angles 85 to 95°]", "Mn": "6 O at 1.92 Å [MnO₆ octahedron, angles 82 to 98°]", "O1": "3 Ni (1 at 1.86, 1 at 1.89 and 1 at 2.01 Å) and 2 Li at 2.04 and 2.16 Å", "O2": "2 Ni at 1.87 and 2.07 Å, 1 Mn at 1.92 Å and 2 Li at 2.11 and 2.12 Å", "O3": "2 Ni at 1.87 and 2.14 Å, 1 Mn at 1.92 Å and 2 Li at 2.04 and 2.12 Å", "O4": "2 Ni at 1.91 and 2.02 Å, 1 Mn at 1.92 Å and 3 Li (1 at 2.02, 1 at 2.13 and 1 at 2.25 Å)"}, "shortest_distances_of_other_pairs_Å": {"Li–Li": 2.82, "Ni–Ni": 2.82, "Ni–Mn": 2.82, "Li–Ni": 2.87, "Li–Mn": 2.9}, "lowest_mixture_of_other_formulas": [{"formula": "Li2MnO3", "space_group": "C2/m", "share_of_atoms": 0.4, "formation_energy_eV_per_atom": -2.198, "structure_is_from": "the Materials Project"}, {"formula": "LiNi2O4", "space_group": "P4_332", "share_of_atoms": 0.382, "formation_energy_eV_per_atom": -1.234, "structure_is_from": "the Materials Project"}, {"formula": "Ni7O8", "space_group": "Fm-3m", "share_of_atoms": 0.182, "formation_energy_eV_per_atom": -1.166, "structure_is_from": "our own calculations"}, {"formula": "Li2NiO3", "space_group": "C2/m", "share_of_atoms": 0.036, "formation_energy_eV_per_atom": -1.604, "structure_is_from": "the Materials Project"}], "energy_above_that_mixture_meV_per_atom": 28}, "notes_on_the_results": {"notes": ["The crystal's relaxation began in space group C2/m with 15 atoms in the primitive cell, and didn't keep that symmetry.", "Through their 6 O, Li1 and Li3 each share edges with 4 Li, 4 Ni and 2 Mn, and corners with 6 Ni. Through its 6 O, Li2 shares edges with 4 Li and 6 Ni, and corners with 6 Mn. Through their 6 O, Ni1 and Ni2 each share edges with 4 Li, 4 Ni and 2 Mn, and corners with 6 Li. Through its 6 O, Ni3 shares edges with 6 Li, 4 Ni and 2 Mn. Through its 6 O, Mn shares edges with 4 Li and 6 Ni, and corners with 6 Li.", "Another structure of this formula, one from the Materials Project in space group C2/m, lies 5 meV per atom above the crystal, which counts as a tie, and has nearly the same volume.", "Against the structure on which the magnetic orders were first compared, the lowest one's relaxation shifts atoms by up to 0.09 Å.", "Occupations of the d shells' natural orbitals, out of 1 for each spin, with U = 1.7 eV on Mn and 2.4 eV on Ni: Ni3, majority 1.00 × 2, 0.99, 0.55, 0.54 and minority 1.00 × 2, 0.99, 0.54, 0.52; Ni1, majority 1.00 × 2, 0.99 × 2, 0.61 and minority 1.00 × 2, 0.99, 0.36, 0.22; Ni2, majority 1.00 × 3, 0.99 × 2 and minority 1.00, 0.99 × 2, 0.17, 0.16; Mn, majority 1.00, 0.99 × 2, 0.50, 0.49 and minority 0.33, 0.32, 0.13, 0.11 × 2.", "The electrons with a U may settle in several states, and this is the lowest that a search found in this cell. The orbitals with a U have less symmetry than the starting structure, and the atoms were free to follow."]}, "run_times": {"relaxation_and_ground_state": ["r²SCAN+U single point, 25 runs (15 atoms): from 14 s (5×5×5 k-mesh, light settings) to 58 s (4×4×4 k-mesh, spin-polarised) on 4 vCPUs (Intel Xeon), summing to 13 min.", "r²SCAN+U single point, 58 runs (spin-polarised): from 5 s (15 atoms, 128 k-points, light settings) to 4.9 min (30 atoms, 432 k-points) on 16 vCPUs, summing to 32 min.", "r²SCAN+U search for the lowest filling of the orbitals, 4 runs (spin-polarised, light settings): from 32 s (15 atoms, 16 k-points) to 4.0 min (15 atoms, 3×3×3 k-mesh) on 4 vCPUs (Intel Xeon), summing to 6.1 min.", "r²SCAN+U relaxation, 13 runs (spin-polarised): from 16 s (15 atoms, 400 k-points, 2 steps) to 17 min (30 atoms, 432 k-points, 2 steps) on 16 vCPUs, summing to 43 min.", "r²SCAN+U single point with band energies, 3 runs (30 atoms, 432 k-points, spin-polarised): from 69 s (bands at 15 k-points) to 5.0 min (bands at 275 k-points) on 16 vCPUs, summing to 8.6 min.", "Together these used 24 vCPU-hours."]}}